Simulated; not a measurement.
{"formula": "SrCaGa2Sn2", "space_group": "P6_3/mmc", "property": "electric field gradients and quadrupole couplings", "method": {"name": "r²SCAN", "program": "dft", "known_error": "In our tests on 74 crystals, 83 quadrupole couplings of various elements lay typically 10% from the measured ones, and within 25% four times in five, though small ones can be far off."}, "notes": ["The gradients are for atoms at rest. Vzz is the tensor's principal value of largest size. A coupling is the size of eQVzz/h, for the isotope's tabulated quadrupole moment Q (Stone, IAEA, INDC(NDS)-0833, 2021).", "Spin–orbit coupling is left out, which can move the gradients at and beside Sn. In our tests it moved some heavy elements' by next to nothing, and Bi's in Bi₂Se₃ by over half."], "caution": "Some of these results are doubtful; see the notes after them.", "structure": {"cell": {"a": 4.511, "c": 18.323}, "sites": [["Sr", "2a", 0, 0, 0], ["Ca", "2b", 0, 0, 0.25], ["Ga", "4f", "1/3", "2/3", 0.1703], ["Sn", "4f", "1/3", "2/3", 0.6207]], "relaxed_in": "r²SCAN", "starting_structure": "a calculated one from the Open Quantum Materials Database"}, "values": {"sites": {"Sr": {"Vzz_1e21_V_per_m2": 1.47, "asymmetry": 0.0, "isotope": "87Sr", "quadrupole_coupling_size_MHz": 10.8, "highest_NQR_line_MHz": 1.81}, "Ca": {"Vzz_1e21_V_per_m2": 0.72, "asymmetry": 0.0, "isotope": "43Ca", "quadrupole_coupling_size_MHz": 0.707, "highest_NQR_line_MHz": 0.152}, "Ga": {"Vzz_1e21_V_per_m2": 3.55, "asymmetry": 0.0, "Vzz_axis": "along c (towards a neighbouring Ga)", "isotope": "69Ga", "quadrupole_coupling_size_MHz": 14.7, "highest_NQR_line_MHz": 7.34}, "Sn": {"Vzz_1e21_V_per_m2": -9.79, "asymmetry": 0.0}}}, "ground_state": {"method": "r²SCAN", "program": "dft", "energy_above_hull_meV_per_atom": 0, "magnetic_order": "none"}, "notes_on_the_results": {"notes": ["By Löwdin's projections, Ga's p orbital along the axis of Vzz holds 0.71 electrons, and the two across it 0.77 each on average. These counts move charge from anions to cations, so they compare only between sites with like neighbours, and to about 0.03 electron. In our tests an imbalance of under 0.2 electron followed the gradient poorly.", "At Sr, Ca and Sn, a coarser mesh of k-points may change the gradient by up to a quarter, or by 0.04 × 10²¹ V/m² where it is small."]}, "run_times": {"this_property": ["r²SCAN single point with electric field gradients (12 atoms, 784 k-points): 12 s on 16 vCPUs (AMD EPYC).", "r²SCAN single point with electric field gradients (12 atoms, 363 k-points): 19 s on 4 vCPUs (AMD EPYC).", "r²SCAN single point (12 atoms, 363 k-points): 27 s on 4 vCPUs (AMD EPYC).", "Together these used 6.3 vCPU-minutes."]}}